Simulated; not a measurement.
{"film": "amorphous In–Si oxide (In:Si = 5:1)", "defect": "an oxygen vacancy", "series": "Oxygen vacancies in amorphous In–Si oxide (In:Si = 5:1), from site to site", "method": "Plane-wave PAW DFT in our DFT code, at the one k-point (¼, ¼, ¼) and at the film's own fixed lattice. r²SCAN found the structures, with the middle of a smooth cutoff at 330 eV in the searches and then at 540 eV. HSE06, DD-PBE0 and HISS are single points at those structures, at 510 eV. DD-PBE0 has 1/ε∞ = 0.274 of exact exchange, by the film's calculated ε∞, and HISS is a double range-separated hybrid. An even number of electrons was relaxed without spin, and then tested for a lower magnetic state in r²SCAN, but in the hybrids only at saddles with a narrow gap. \"HSE06, relaxed\" is no single point, but has each structure converged again in HSE06. At each charge DFT relaxed starting structures about the site, and for a full shell that stayed there a learned potential proposed more. The lowest form at the site was taken, which needn't be the lowest in the cell. Where hops were searched, it then settled, step by step, into any lower minimum that it reaches with its electrons kept, either over less than 0.2 eV or, if that minimum is no hop away, by a way no higher than its lowest hop. Values are for the settled form unless they say otherwise. A vacancy lies at that O site of the perfect film which is left over when all O are matched to those by the least movement, so it can move while trapped electrons stay on some of the same metals. An ionised one often settles at another site, and its main level then includes that move. Annealing, which wasn't done, would let an ionised one find lower sites and the glass close up further about it, and so raise its levels. Where no other start held two electrons, some moved metals or an O by 1 to 3 Å to make room for them, and how fast such a form arises is unknown. A formation energy has the Fermi level at the conduction edge, counts O from ½O₂ and H from ½H₂ at rest, and has Kumagai and Oba's correction for a charge's images. A level (q/q′) is the Fermi level at which those charges tie. Levels are counted from the same method's conduction edge in the perfect cell, with its atoms at rest, so a negative one is in the gap and a positive one in the band. That edge is at Γ, from a 2×2×2 mesh. Electrons that spread over more than a quarter of the atoms are the band's, and give no value. Atoms' shares and charges, lengths and harmonic wavenumbers are r²SCAN's. A free energy adds the ideal gas and three modes for each atom that comes or goes, and no other change in the film's vibrations or edges. To see whether the glass itself had relaxed, each full shell's form was undone, with any missing O put back in the best of up to 25 holes. A form one hop away wasn't, and may include such a gain. It's the end of one of the lowest few hops, and others may end lower. A metal counts as bonded to O and to H within 2.65 and 2.45 Å for In and 2.15 and 1.95 Å for Si. A bond to O is broken or made if it passes that by 0.15 Å on both sides. Coordinates are in Å from the O, the vacant site, the H or the middle of two H.", "film's_making": "The film is modelled by 6 cubic and periodic cells of 155 atoms, with no surface and no hydrogen of their own. They're fully oxidised (In at +3, Si at +4), so no cation dopes them, and they have no carriers. A learned potential cooled each from a melt, at 30 K/ps from 1,900 to 700 K, at no pressure. Its cations began mixed at random, and cells so small can't show whether they would separate. r²SCAN relaxed the cells to zero pressure, though a cube keeps a shear stress, mostly of 1 to 2 GPa, and aged them: it put a vacancy (neutral, and +2) or a proton at each O, or a hydride beside each metal atom, relaxed, undid that and relaxed again, and kept forms that were over 0.04 eV lower with no O–O or metal–metal bond. A wider search can still find lower ones. A sputtered or ALD film isn't made so, and its structure may differ.", "known_errors": "A random sample of defects was repeated, across some tens of amorphous oxides of In or Sn with various other cations. At the same structures, 34 r²SCAN levels differed in VASP by 0.03 eV, and 70 formation energies by 0.05 (root mean squares; 2 and 4% of the gap). From each method's conduction edge, 136 levels lay on average 0.53 eV higher in r²SCAN than in the RPA with G₀W₀'s edge, and 0.38 higher in HSE06 (20 and 14% of G₀W₀'s gap). DD-PBE0's and HISS's differed from the RPA's by 2 and 4% of it (root mean squares), though their gaps are 19 and 23% wider. None of those was a one-electron level, or that of a hydroxyl's own search. The following tests are of the same methods in amorphous In–Ga–Zn oxides, and not in this film. At 34 sites r²SCAN's search was repeated with twice the effort and another seed. Of their 60 forms, 49 kept their energy within 0.05 eV. Seven came out lower, by up to 0.4 eV (about 30% of r²SCAN's gap), and four higher, by up to 0.75. Forms in five compositions were relaxed again in cells eight times as large, in r²SCAN at the lower cutoff and with no new search. Some bare vacancies then gave their electrons to the band, and fell by 0.4 to 1.5 eV (30% of r²SCAN's gap or more), so the small cell can hold forms that a film wouldn't. They were all three neutral ones whose filled level lay within 0.3 eV of the conduction edge, three of 13 from there to 0.7, and seven of nine at +1 within 0.6, but none of 13 deeper forms. With electrons kept at the defect, 39 levels moved by 0.05 eV (root mean square; 4% of that gap), and 81 formation energies by 0.06, but 20 others, in which more than five atoms move over 0.5 Å, by 0.18 (15%). Where the ionised vacancy barely stays at its site, how far it settles depends on the search. ", "lab_check": "Nothing that this method gives for defects in this film has been checked against measurements. Against six measured amorphous oxides with Sn or Mg, HSE06's gaps were on average 31% too narrow, and HISS's and DD-PBE0's 12 and 15% off (root mean squares). What follows is of the same method in oxides of In, Ga and Zn alone. We found no measured thermodynamic level or formation energy of this defect in an amorphous film, so those and their trends with composition are unchecked. In crystalline ZnO, each method makes the vacancy deep, with no stable +1 charge, as is observed. Its filled level's depth there was 32% (1.0 eV) less than its absorption peak's energy in HSE06, which misses our bar of 0.8 eV, and 9 to 11% less in DD-PBE0 and HISS. With no bar set, 53 neutral vacancies' filled levels in amorphous InGaZnO₄ were compared with the mean optical depths of states in two sorts of transistor, which were put down to vacancies only by comparison with DFT. On average HSE06's were 17 and 31% too shallow, DD-PBE0's 36 and 13% too deep, and HISS's within 15%. HSE06's gap of amorphous InGaZnO₄ is 21% under measured ones, and DD-PBE0's and HISS's are 8 to 9% over.", "cell": {"atoms": "In50 Si10 O95", "side_Å": 12.69, "film's_density_g/cm³": 6.14}, "site": "cell 5, site 87 (In2Si), an O that was chosen at random, apart from its cell's others", "that_O_in_the_perfect_film": {"its_metals_(and_how_many_O_each_has)": "Si at 1.61 Å (4 O), In at 2.11 Å (5 O), In at 2.15 Å (6 O)", "Bader_charge_e": -1.51, "electron's_potential_energy_over_the_mean_at_O_eV": 0.15, "atoms_within_3.5_Å_xyz": "O 0.00 0.00 0.00; Si 0.08 -1.27 0.99; In 1.66 1.14 -0.62; In -1.46 1.58 -0.05; O -0.01 -0.66 2.54; O -1.16 -2.28 0.64; O 1.51 -2.02 0.83; O 0.09 2.38 -1.36; O 1.63 -0.18 -2.27; O -0.66 1.99 1.92; O 2.42 0.97 1.46; O -2.23 0.92 -1.94; O -1.01 -1.46 -2.54; O -2.95 0.46 0.99; In 1.04 1.29 3.01"}, "cell's_gap_eV": {"r²SCAN": 1.48, "HSE06": 2.53, "DD-PBE0": 3.47, "HISS": 3.5, "HSE06, relaxed": 2.61}, "calculated_static_permittivity_in_the_correction": 13.7, "charges": [{"charge": "+2", "starting_structures": "28, of which 3 went to another place or bonding", "film's_change": {"furthest_move": "O by 1.10 Å", "move_over_0.5_Å": "5 O, 1 Si and 3 In", "bonds_broken": "7 In–O", "bonds_made": "8 In–O and 1 Si–O"}, "atoms_within_3.5_Å_xyz": "O -1.16 -1.53 0.48; In 1.85 0.98 -0.40; In -1.56 1.55 -0.05; Si 0.04 -1.75 1.54; O 0.24 2.12 -1.00; O 1.51 -1.82 0.86; O 1.63 -0.22 -2.09; O 0.02 -0.57 2.70; O -0.77 1.92 1.86; O -2.20 0.87 -1.93; O 2.40 0.92 1.67; O -1.00 -1.50 -2.65; O -3.18 0.51 0.93", "formation_energy_eV": {"r²SCAN": 3.1, "HSE06": 3.25, "DD-PBE0": 4.1, "HISS": 4.43, "HSE06, relaxed": 3.3}, "of_which_the_images'_correction_in_r²SCAN_eV": 0.23, "a_lower_form_one_hop_away": {"hop": "the vacancy moves", "barrier_in_r²SCAN_eV": 0.73, "formation_energy_eV": {"r²SCAN": 2.38, "HSE06": 2.58, "DD-PBE0": 3.43, "HISS": 3.78, "HSE06, relaxed": 2.62}}}, {"charge": "+1", "starting_structures": "5, of which 2 gave electrons to the conduction band", "trapped_electrons": {"of_the_highest_filled_level": "Si with 3 O has 23% (and gains 0.56 e), In with 4 O has 13% (and gains 0.23 e)", "closest_of_those_metals": "Si–In at 2.99 Å, against 3.31 in the perfect film"}, "film's_change": {"furthest_move": "O by 0.62 Å", "move_over_0.5_Å": "2 O and 1 In", "bonds_broken": "2 In–O", "bonds_made": "2 In–O"}, "trapped_electrons'_Kohn–Sham_level_eV": {"r²SCAN": -0.68, "HSE06": -1.22, "DD-PBE0": -2.08, "HISS": -1.88, "HSE06, relaxed": -1.26}, "formation_energy_eV": {"r²SCAN": 4.78, "HSE06": 4.91, "DD-PBE0": 5.37, "HISS": 5.81, "HSE06, relaxed": 4.93}, "of_which_the_images'_correction_in_r²SCAN_eV": 0.09}, {"charge": "0", "starting_structures": "25, of which 5 gave electrons to the conduction band", "trapped_electrons": {"of_the_highest_filled_level": "In with 3 O has 19% (and gains 0.60 e), Si with 3 O has 17% (and gains 0.75 e)", "closest_of_those_metals": "In–Si at 2.65 Å, against 3.31 in the perfect film"}, "film's_change": {"furthest_move": "O by 0.85 Å", "move_over_0.5_Å": "3 O and 1 In", "bonds_broken": "3 In–O", "bonds_made": "3 In–O"}, "atoms_within_3.5_Å_xyz": "Si 0.20 -1.01 0.93; In 1.42 0.85 -0.51; O -1.15 -1.70 0.39; In -1.56 1.69 -0.09; O 0.02 -0.55 2.51; O 1.50 -1.98 0.78; O 0.01 2.24 -1.39; O -0.63 1.98 1.82; O 1.58 -0.33 -2.24; O -2.29 0.83 -1.91; O -1.00 -1.52 -2.56; O -3.01 0.56 0.95; O 2.71 0.49 2.10", "trapped_electrons'_Kohn–Sham_level_eV": {"r²SCAN": -0.81, "HSE06": -1.42, "DD-PBE0": -2.27, "HISS": -2.03, "HSE06, relaxed": -1.5}, "formation_energy_eV": {"r²SCAN": 4.57, "HSE06": 4.48, "DD-PBE0": 4.55, "HISS": 5.06, "HSE06, relaxed": 4.47}}], "level_(+2/0)_from_the_conduction_edge_eV": {"r²SCAN": 0.73, "HSE06": 0.61, "DD-PBE0": 0.23, "HISS": 0.32, "HSE06, relaxed": 0.58}, "that_level_with_the_lower_forms_one_hop_away_eV": {"r²SCAN": 1.1, "HSE06": 0.95, "DD-PBE0": 0.56, "HISS": 0.64, "HSE06, relaxed": 0.92}, "stable_charge_at_the_conduction_edge,_before_any_hop": {"r²SCAN": "+2", "HSE06": "+2", "DD-PBE0": "+2", "HISS": "+2", "HSE06, relaxed": "+2"}, "those_methods_agree_on_it": true, "levels_with_every_charge_at_the_chosen_site_eV": {"(+2/+1)": {"r²SCAN": 1.68, "HSE06": 1.66, "DD-PBE0": 1.27, "HISS": 1.38, "HSE06, relaxed": 1.63}, "(+1/0)": {"r²SCAN": -0.21, "HSE06": -0.43, "DD-PBE0": -0.82, "HISS": -0.75, "HSE06, relaxed": -0.46}}, "correlation_energy_U_there,_the_second_electron's_level_less_the_first's_eV": {"r²SCAN": -1.89, "HSE06": -2.09, "DD-PBE0": -2.09, "HISS": -2.13, "HSE06, relaxed": -2.09}, "notes": ["At charge +2, the film doesn't go back once the defect is undone, but in r²SCAN stays 0.13 eV over where it began.", "At charge 0, the film doesn't go back once the defect is undone, but in r²SCAN stays 0.13 eV over where it began."], "note_on_the_runs": "A run of rough relaxations has up to four, with the time of all and the steps of the longest.", "run_times": ["rough r²SCAN relaxations of a search, in our DFT code, 42 runs (154 to 155 atoms): 44 to 1,706 s each on 4 vCPUs (AMD EPYC, Intel Xeon).", "relaxations with a learned potential, and not DFT, 2 runs (154 atoms): 4 to 6 s each on one shared H100.", "r²SCAN relaxation and single point, in our DFT code, 6 runs (154 to 155 atoms): 138 to 538 s each on 8 vCPUs (AMD EPYC, AMD EPYC 9755).", "single points in HSE06, DD-PBE0, HISS, with the search for lower states, in our DFT code, 4 runs (154 to 155 atoms): 34 to 161 s each on one H100.", "HSE06 relaxation and single point, in our DFT code, 4 runs (154 to 155 atoms): 20 to 63 s each on one H100.", "the molecule O₂ in each method, in our DFT code (2 atoms): 195 s on 8 vCPUs (AMD EPYC).", "r²SCAN force constants by finite differences, in our DFT code (155 atoms): 169 s on 8 vCPUs (AMD EPYC).", "single points in r²SCAN, HSE06, DD-PBE0, HISS, with the search for lower states, in our DFT code (155 atoms): 107 s on one H100.", "single points in HSE06, with the search for lower states, in our DFT code (155 atoms): 32 s on one H100."]}